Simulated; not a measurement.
{"material": "amorphous BeSiO₃ on GaN", "family": "amorphous insulators on GaN and silicon carbide", "design": {"channel": "GaN", "host": "Si", "guest": "Be", "share": 0.5, "nitrogen": 0}, "what": "one cell of amorphous BeSiO₃", "formula": "Be26O78Si26", "method": "Quenched from the melt with the learned potential PET-MAD, which also gave the vibrations, and relaxed with its cell in r²SCAN (our DFT code). The gap with vibrations is from one snapshot, so its difference from the gap at rest is noisy. A gap is at Γ. It passes over one filled level for every 20 anions, and up to as many empty ones that are spread over fewer than ten atoms. The optical permittivity is from r²SCAN in VASP.", "check_against_measurements": {"summary": "Barriers for holes were compared with 18 photoemission values from three groups, mostly of simple oxides on GaN. A change of insulator within one group's values was 0.63 eV off, against 1.03 eV for predicting no change, but among the metal oxides alone it was hardly better than predicting no change. Barriers for electrons failed the same check (1.6 eV off, no better than no change), and oxynitrides, the interface's own dipole and the other properties are unchecked.", "properties": {"barrier for holes": {"bar": "missed, with an error in a change of 0.63 eV, where 0.5 was allowed and predicting no change gives 1.03", "least_change_taken_as_resolved": "0.65 eV"}}, "failed": {"barrier for electrons": "an error in a change of 1.63 eV, against a bar of 0.50 and 1.60 for predicting no change"}}, "known_limit": "Against 12 measured cases on GaN and SiC, ten of this method's conduction edges were within about 0.8 eV, as often high as low. MgO's was about 3 eV too low, and that of an oxide of Al and Ti 1.5 eV too high. So a change in the barrier for electrons between insulators was no better than predicting none.", "caveats": ["By our own rule, a cell is partly crystallised if its cations' strongest Bragg peak is over half a perfect crystal's. Glassy ones have 0.15 to 0.4 of it, and some lie between.", "The hybrid's gaps of these glasses can miss those of real films by about 2 eV either way. Silica's is 9.9 eV against a measured 8.9 (Afanas'ev and Stesmans, 2000), and MgO's barriers on GaN are 2.3 eV for holes and 0.1 for electrons, against a measured 1.2 and 2.8 (Supardan and colleagues, 2019)."], "quench_ps": 14.1, "partly_crystallised": false, "density_g_cm3": 2.253, "optical_permittivity_zz": 2.294, "gap_ev": {"r2scan": 5.549, "hse06": 6.673, "dielectric_dependent_pbe0": 9.319, "dielectric_dependent_pbe0_with_vibrations": 9.01}, "cations": {"Be": {"anions_around": 3.269, "median_bond_angstrom": 1.581}, "Si": {"anions_around": 4.038, "median_bond_angstrom": 1.627}}, "largest_force_left_ev_angstrom": 0.059, "structure_from_learned_potential": {"lattice_angstrom": [[11.803, 0.0, 0.0], [0.0, 11.803, 0.0], [0.0, 0.0, 11.803]], "sites_fractional": [["O", 0.7136, 0.8117, 0.2599], ["O", 0.2334, 0.4948, 0.1056], ["Be", 0.5037, 0.9611, 0.7731], ["O", 0.5585, 0.353, 0.8526], ["O", 0.1164, 0.6146, 0.6932], ["Si", 0.1389, 0.8669, 0.435], ["O", 0.7211, 0.1976, 0.1883], ["O", 0.2196, 0.882, 0.3295], ["O", 0.5803, 0.5958, 0.577], ["Be", 0.0591, 0.1234, 0.7667], ["O", 0.4775, 0.7965, 0.5966], ["Be", 0.297, 0.8962, 0.2301], ["O", 0.5585, 0.0246, 0.6394], ["Be", 0.1251, 0.9811, 0.1142], ["O", 0.7391, 0.0699, 0.7605], ["Be", 0.2003, 0.6825, 0.5882], ["O", 0.0802, 0.2456, 0.36], ["Si", 0.2059, 0.05, 0.6134], ["Be", 0.1698, 0.6189, 0.4124], ["O", 0.3421, 0.0674, 0.603], ["Be", 0.6736, 0.1447, 0.3052], ["Be", 0.981, 0.4588, 0.8478], ["Be", 0.7038, 0.3249, 0.1281], ["Be", 0.3485, 0.2237, 0.2821], ["O", 0.9299, 0.7517, 0.2231], ["O", 0.4749, 0.986, 0.4341], ["Be", 0.6898, 0.8349, 0.7888], ["O", 0.2747, 0.4697, 0.7083], ["O", 0.877, 0.159, 0.0226], ["Si", 0.125, 0.5541, 0.1646], ["Be", 0.42, 0.0873, 0.9075], ["O", 0.7849, 0.5357, 0.5211], ["O", 0.2497, 0.576, 0.512], ["O", 0.8469, 0.7287, 0.4281], ["O", 0.6162, 0.8734, 0.0744], ["O", 0.4593, 0.6877, 0.7778], ["O", 0.6049, 0.374, 0.0687], ["O", 0.3894, 0.3632, 0.9995], ["Si", 0.4178, 0.6442, 0.9011], ["Be", 0.8362, 0.4053, 0.6603], ["Si", 0.1685, 0.1731, 0.9716], ["Si", 0.8938, 0.4783, 0.0685], ["O", 0.4239, 0.1235, 0.2597], ["Si", 0.8768, 0.5973, 0.4426], ["O", 0.6248, 0.2406, 0.669], ["Si", 0.4624, 0.0635, 0.5429], ["Si", 0.2765, 0.455, 0.5712], ["O", 0.9356, 0.4774, 0.7155], ["O", 0.8677, 0.5456, 0.3139], ["O", 0.099, 0.6747, 0.0975], ["O", 0.4267, 0.8968, 0.235], ["O", 0.9107, 0.7026, 0.6734], ["O", 0.943, 0.0072, 0.8632], ["O", 0.8455, 0.3033, 0.5781], ["Be", 0.9768, 0.1102, 0.9546], ["Si", 0.867, 0.0147, 0.7414], ["O", 0.4964, 0.5453, 0.9516], ["O", 0.3938, 0.3964, 0.5383], ["O", 0.2999, 0.2346, 0.4094], ["O", 0.4405, 0.7566, 0.983], ["O", 0.138, 0.7351, 0.4755], ["O", 0.1888, 0.2859, 0.0413], ["Si", 0.0042, 0.7729, 0.1036], ["O", 0.5879, 0.883, 0.8551], ["Si", 0.596, 0.7341, 0.579], ["Be", 0.9027, 0.9759, 0.4826], ["Si", 0.2879, 0.3688, 0.0922], ["O", 0.7937, 0.9895, 0.1434], ["Si", 0.6649, 0.4902, 0.568], ["Si", 0.7478, 0.8196, 0.3945], ["O", 0.8183, 0.3913, 0.1524], ["Be", 0.9817, 0.8643, 0.2783], ["O", 0.2697, 0.7513, 0.6671], ["O", 0.9415, 0.1304, 0.698], ["O", 0.0702, 0.1944, 0.8762], ["O", 0.6147, 0.0172, 0.2635], ["O", 0.294, 0.1111, 0.9501], ["O", 0.6925, 0.1948, 0.4229], ["O", 0.8158, 0.8666, 0.8047], ["O", 0.5186, 0.0974, 0.8231], ["Si", 0.52, 0.8676, 0.9781], ["O", 0.1471, 0.1596, 0.5519], ["Be", 0.9089, 0.1908, 0.5868], ["Be", 0.8707, 0.4167, 0.2718], ["Be", 0.8403, 0.8092, 0.6757], ["Si", 0.9842, 0.5939, 0.6527], ["O", 0.7926, 0.9432, 0.4189], ["O", 0.2496, 0.953, 0.1201], ["O", 0.0437, 0.8954, 0.1648], ["O", 0.9913, 0.5699, 0.5132], ["O", 0.1049, 0.4811, 0.8653], ["Be", 0.3969, 0.2834, 0.4858], ["Si", 0.6831, 0.9198, 0.1828], ["O", 0.171, 0.9396, 0.5443], ["Be", 0.3225, 0.006, 0.0341], ["O", 0.0081, 0.9077, 0.3992], ["O", 0.2837, 0.6124, 0.8807], ["Be", 0.7724, 0.3022, 0.4584], ["O", 0.4899, 0.195, 0.5081], ["O", 0.7054, 0.4411, 0.6921], ["O", 0.8712, 0.3182, 0.3606], ["Be", 0.6243, 0.3512, 0.7483], ["Si", 0.8325, 0.1232, 0.1425], ["O", 0.8451, 0.6031, 0.0937], ["Be", 0.9071, 0.8827, 0.8994], ["O", 0.9502, 0.8043, 0.9859], ["O", 0.1711, 0.3746, 0.5269], ["Si", 0.1981, 0.5454, 0.7943], ["O", 0.8969, 0.4389, 0.941], ["O", 0.6358, 0.7738, 0.4555], ["Si", 0.6174, 0.1191, 0.7279], ["O", 0.1605, 0.0521, 0.7387], ["Si", 0.4746, 0.0047, 0.2974], ["O", 0.9268, 0.1317, 0.2446], ["Si", 0.5173, 0.4079, 0.97], ["O", 0.3265, 0.3234, 0.212], ["Be", 0.8623, 0.6399, 0.2134], ["O", 0.6914, 0.7778, 0.6706], ["O", 0.6441, 0.3799, 0.4887], ["Si", 0.3913, 0.7857, 0.7042], ["Be", 0.6103, 0.2506, 0.5179], ["O", 0.4435, 0.9834, 0.9913], ["O", 0.1423, 0.5784, 0.2963], ["O", 0.9247, 0.1228, 0.4713], ["Si", 0.1733, 0.2561, 0.4599], ["O", 0.8826, 0.9361, 0.6242], ["O", 0.0132, 0.4711, 0.1448], ["O", 0.0895, 0.0784, 0.0379], ["O", 0.3909, 0.9062, 0.7689], ["Si", 0.9503, 0.2015, 0.3591]]}, "structure_after_r2scan": {"lattice_angstrom": [[11.917, 0.16, -0.088], [0.16, 11.705, -0.132], [-0.088, -0.132, 11.691]], "sites_fractional": [["O", 0.7138, 0.8069, 0.258], ["O", 0.2443, 0.4983, 0.1039], ["Be", 0.5035, 0.9651, 0.7722], ["O", 0.5673, 0.3549, 0.8562], ["O", 0.1161, 0.6201, 0.6959], ["Si", 0.138, 0.8674, 0.4254], ["O", 0.7208, 0.1964, 0.1898], ["O", 0.2134, 0.8648, 0.315], ["O", 0.5813, 0.5997, 0.5722], ["Be", 0.0561, 0.1137, 0.7679], ["O", 0.4749, 0.7995, 0.5973], ["Be", 0.2966, 0.8844, 0.2218], ["O", 0.5573, 0.0261, 0.6429], ["Be", 0.1268, 0.9777, 0.1104], ["O", 0.7374, 0.0745, 0.7664], ["Be", 0.1976, 0.6901, 0.5897], ["O", 0.0744, 0.2456, 0.367], ["Si", 0.2078, 0.0538, 0.6122], ["Be", 0.1724, 0.6234, 0.4113], ["O", 0.3429, 0.0727, 0.6075], ["Be", 0.6715, 0.1422, 0.3053], ["Be", 0.9871, 0.4554, 0.8474], ["Be", 0.7118, 0.324, 0.1284], ["Be", 0.3408, 0.2194, 0.2839], ["O", 0.9321, 0.7516, 0.2181], ["O", 0.4723, 0.9834, 0.4345], ["Be", 0.6905, 0.8365, 0.789], ["O", 0.2765, 0.4741, 0.7112], ["O", 0.8751, 0.1525, 0.0247], ["Si", 0.1316, 0.554, 0.1608], ["Be", 0.4204, 0.0912, 0.9126], ["O", 0.785, 0.5332, 0.5189], ["O", 0.2519, 0.5827, 0.514], ["O", 0.8449, 0.7285, 0.431], ["O", 0.6198, 0.87, 0.0715], ["O", 0.4529, 0.686, 0.7757], ["O", 0.6129, 0.3817, 0.0744], ["O", 0.4004, 0.3567, 0.0053], ["Si", 0.4148, 0.6469, 0.9011], ["Be", 0.8376, 0.4079, 0.6645], ["Si", 0.1687, 0.1738, 0.9719], ["Si", 0.903, 0.4701, 0.0665], ["O", 0.4128, 0.1155, 0.2583], ["Si", 0.8761, 0.5956, 0.4441], ["O", 0.6228, 0.2429, 0.6698], ["Si", 0.4606, 0.0644, 0.5444], ["Si", 0.2772, 0.4606, 0.5723], ["O", 0.9395, 0.4783, 0.7163], ["O", 0.8702, 0.5438, 0.3126], ["O", 0.1038, 0.6749, 0.0947], ["O", 0.4251, 0.8878, 0.2345], ["O", 0.9084, 0.703, 0.6761], ["O", 0.9463, 0.0038, 0.8646], ["O", 0.8435, 0.3027, 0.583], ["Be", 0.9786, 0.1092, 0.9581], ["Si", 0.8638, 0.0146, 0.7442], ["O", 0.4909, 0.5455, 0.9541], ["O", 0.3921, 0.3976, 0.5378], ["O", 0.2936, 0.2327, 0.4119], ["O", 0.4415, 0.761, 0.9822], ["O", 0.133, 0.7395, 0.4763], ["O", 0.1951, 0.2917, 0.0339], ["Si", 0.0052, 0.7713, 0.0987], ["O", 0.5878, 0.8841, 0.8535], ["Si", 0.5945, 0.7388, 0.5762], ["Be", 0.9, 0.9756, 0.4816], ["Si", 0.2948, 0.3685, 0.0917], ["O", 0.7928, 0.9854, 0.1479], ["Si", 0.6666, 0.4924, 0.5677], ["Si", 0.746, 0.8202, 0.3944], ["O", 0.83, 0.3833, 0.1508], ["Be", 0.9786, 0.8687, 0.271], ["O", 0.2662, 0.7637, 0.6659], ["O", 0.9376, 0.1282, 0.7025], ["O", 0.0686, 0.1908, 0.8766], ["O", 0.6093, 0.0154, 0.2618], ["O", 0.2917, 0.1072, 0.9484], ["O", 0.6906, 0.191, 0.4252], ["O", 0.8138, 0.8713, 0.8044], ["O", 0.5174, 0.1029, 0.8279], ["Si", 0.5216, 0.869, 0.9763], ["O", 0.148, 0.1717, 0.5646], ["Be", 0.9072, 0.1893, 0.5915], ["Be", 0.8641, 0.4128, 0.2762], ["Be", 0.8374, 0.8109, 0.6733], ["Si", 0.9856, 0.5947, 0.6551], ["O", 0.7905, 0.9448, 0.4159], ["O", 0.2494, 0.9412, 0.1098], ["O", 0.0395, 0.8984, 0.1566], ["O", 0.9907, 0.568, 0.5149], ["O", 0.1078, 0.485, 0.867], ["Be", 0.3926, 0.2823, 0.486], ["Si", 0.6833, 0.9172, 0.183], ["O", 0.1815, 0.9533, 0.5228], ["Be", 0.3213, 0.9993, 0.0283], ["O", 0.0066, 0.9103, 0.3939], ["O", 0.2809, 0.6214, 0.8839], ["Be", 0.7675, 0.2992, 0.4629], ["O", 0.4881, 0.1946, 0.5071], ["O", 0.7069, 0.4465, 0.6947], ["O", 0.8641, 0.3159, 0.365], ["Be", 0.6291, 0.3556, 0.7494], ["Si", 0.8321, 0.1186, 0.145], ["O", 0.8483, 0.595, 0.0913], ["Be", 0.9084, 0.8804, 0.8975], ["O", 0.9483, 0.795, 0.9791], ["O", 0.1702, 0.3848, 0.5264], ["Si", 0.1975, 0.5504, 0.7977], ["O", 0.9045, 0.4266, 0.9374], ["O", 0.6338, 0.7803, 0.4539], ["Si", 0.615, 0.1235, 0.7333], ["O", 0.1564, 0.0404, 0.7342], ["Si", 0.4707, 0.9987, 0.2962], ["O", 0.9269, 0.1273, 0.2474], ["Si", 0.5224, 0.4092, 0.9746], ["O", 0.3244, 0.3213, 0.2144], ["Be", 0.8671, 0.638, 0.2105], ["O", 0.6907, 0.7799, 0.669], ["O", 0.643, 0.379, 0.4907], ["Si", 0.3887, 0.7901, 0.7043], ["Be", 0.6076, 0.2494, 0.5185], ["O", 0.4464, 0.987, 0.9953], ["O", 0.1451, 0.5783, 0.295], ["O", 0.9243, 0.1209, 0.4747], ["Si", 0.1699, 0.2608, 0.4654], ["O", 0.8781, 0.9357, 0.6232], ["O", 0.0257, 0.469, 0.1352], ["O", 0.0931, 0.0843, 0.044], ["O", 0.3921, 0.9114, 0.7724], ["Si", 0.9476, 0.1995, 0.3636]]}, "run_times": ["r²SCAN and HSE06 on the channel's crystal in our DFT code (4 atoms): 11 s on 16 vCPUs (Intel Xeon).", "melt, quench and vibrations of the glass with PET-MAD, 6 runs (130 atoms): 3,384 to 3,526 s each on 4 vCPUs (AMD EPYC).", "r²SCAN relaxation of the glass in our DFT code, 6 runs (130 atoms): 120 to 765 s each on 16 vCPUs (AMD EPYC, Intel Xeon).", "levels of the glass in our DFT code, once with HSE06 and twice with dielectric-dependent PBE0, 6 runs (130 atoms): 273 to 659 s each on 16 vCPUs (AMD EPYC, Intel Xeon).", "melt and quench of the insulator on the channel with PET-MAD, 10 runs (312 atoms): 750 to 2,808 s each on 16 vCPUs (AMD EPYC, Intel Xeon).", "r²SCAN relaxation of the stack in our DFT code, 10 runs (402 atoms): 304 to 641 s each on 16 vCPUs (AMD EPYC, Intel Xeon)."]}